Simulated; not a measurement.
{"title": "Hydrogen abstraction by a radical, on α-cristobalite SiO₂(101) with 4.9 single silanols per nm²: first Ta(NMe₂)₅ binds at O–H and loses NMe₂ as HNMe₂; and in this step the radical OH takes a hydrogen from the grafted group's NMe₂", "sort": "hydrogen abstraction by a radical", "process": "Steps of this sort occur in a plasma's half-cycle of atomic layer deposition. These molecules and this surface are one of many combinations that were calculated for comparison, and need not be a working process.", "equation": "O–Ta(NMe₂)₄* + OH → O–Ta(NMe₂)₃(NMeCH₂)* + H₂O", "notation": "A star marks what is bound to the surface. The atoms before a grafted atom count the surface's hydrogens that its ligands have taken, and it may be bonded to more. NMe₂ is dimethylamido.", "surface": "α-cristobalite SiO₂(101) with 4.9 single silanols per nm², carrying the product of O–H* + Ta(NMe₂)₅ → O–Ta(NMe₂)₄* + HNMe₂. Its Ta atom is bonded to one O of the face's own", "molecules": ["Ta(NMe₂)₅, pentakis(dimethylamido)tantalum (PDMAT)", "OH, hydroxyl radical"], "series": [{"series": "on α-cristobalite SiO₂(101) with 4.9 single silanols per nm²: first Ta(NMe₂)₅ binds at O–H and loses NMe₂ as HNMe₂; and in this step the radical R takes a hydrogen from the grafted group's NMe₂", "what_changes": "the radical R", "here": "OH"}], "method": {"slab": "The slab was cut from the bulk crystal, with two sheets of tetrahedra. Its lowest layers are held at the bulk's places, and their cut bonds are capped with H. Its top was annealed with the learned potential PET-MAD-S 1.6, and r²SCAN+rVV10 then chose among several forms. The cell has r²SCAN+rVV10's own lattice constants. For this record DFT relaxed all but the 40 held atoms of the slab's 148 (TaSi₃₂C₈H₃₉N₄O₆₄), in a periodic cell of 12.86 by 12.86 Å at 99° (1.63 nm²) that is 30 Å high. Any DFT that went into making the slab beforehand, as for its lattice constants, was done in our DFT code, another plane-wave PAW code.", "dft": "Plane-wave PAW DFT in VASP 6.6.1, with a cutoff of 500 eV, the Γ point alone, Gaussian smearing of 0.01 eV and a dipole correction. Each gas is one molecule in a box, at the same cutoff. The PAW datasets are VASP's C_GW_new, H_GW, N_GW_new, O_GW_new, Si and Ta_sv_GW, whose projectors are applied in real space on slabs. Structures were converged on r²SCAN+rVV10's own forces, to 0.03 eV/Å unless a doubt says otherwise, by our optimiser, in which a learned potential only chooses the next point. Each energy is then a single point from a fresh start, with its total moment held at a whole number. Where a closed shell on a slab had orbitals that polarise easily, or a narrow gap, a start with opposed moments was tried too, and a triplet if that won, if the gap was narrow or, in r²SCAN+rVV10, if one atom had filled and empty levels close together. A molecule with a small gap was tried at other total moments. Other methods began from r²SCAN+rVV10's moments, and on a slab kept an open shell's total. The lowest state is given, and that search can miss a lower one. The values in HSE06-D3(BJ), rev-vdW-DF2 and RPBE are such single points on r²SCAN+rVV10's structures, and not those methods' own minima or saddles. RPBE has no dispersion term, so can put a state that dispersion binds, as it does a large adsorbed molecule, far too high. The values on a finer k-mesh are single points on the same structures. Short launches in RPBE start each run, seed its spins, and print the charges of r²SCAN+rVV10's orbitals, which they then hold still. Their energies and forces, of which VASP can warn, aren't used.", "search": "Paths were searched with the potential PET-MAD (PET-MAD-S 1.6, learned from r²SCAN without spin), with D3(BJ) added. From 6 choices of reacting atoms it relaxed 160 poses with the bonds half made, tried to climb from 32 of them to saddles, and drove the bonds from 20 other starts, and found 15 paths, repeats included. One of the lowest paths was then tried in DFT. A lower path, or another reaction altogether, may exist. Any barrier between the gas and the path's start wasn't searched for in DFT.", "zero_point_terms": "They are harmonic, from the vibrations of 7 atoms at and around the reacting bonds, with all the others held. Each is for r²SCAN+rVV10's own states, and needn't suit a method whose value is between others. DFT's are from central differences of 0.03 Å, which soften the turning of an X–H, so that a free H₂'s or HF's reads up to about 200i cm⁻¹. "}, "known_errors": ["This sort of step hasn't been checked against measurements. Where 17 of our saddles' energies from the gas were set against experiments, mostly for small molecules on silicon and metals, r²SCAN+rVV10 was off by 0.38 eV on average (70% of their mean size), and too low in 16. On the same structures the error was 0.30 eV (55%) in rev-vdW-DF2, 0.28 eV (51%) in RPBE. These checks, and any counts of repeated searches, are from calculations in our DFT code, another code. On our DFT code's structures for 81 cases, VASP's barriers and energies differed from that code's by a mean 0.016 eV in r²SCAN+rVV10 (1.4% of their mean size), by 0.009 eV or less in HSE06-D3(BJ) and RPBE (under 1%), and by 0.031 eV in rev-vdW-DF2 (3%). In the 38 quickest of 64 cases that were repeated whole, r²SCAN+rVV10's values differed by a median 0.013 eV (1%). But three of those searches ended with another path or site, and had values up to fourfold, or 1.5 eV, apart.", "In 97 random steps of this kind, searched with one potential, a second search with twice the tries found a path more than 0.1 eV lower, or one with no barrier, in 16, where barriers averaged 0.9 eV. Three slower ones hadn't ended, and neither search can find a mechanism that wasn't among its routes.", "In our DFT code, a finer k-mesh moved barriers and reaction energies by under 0.01 eV on average (under 1%), and by 0.17 eV at most.", "Energies are electronic ones, extrapolated to no smearing, with no zero-point, thermal or entropy terms and no spin–orbit coupling. They hold for this slab and coverage, and the slab's size wasn't varied for this case."], "reacting_bonds": {"site_and_mechanism": "from a CH₃ bonded to one N", "bonds_to_form": ["O149–H144"], "bonds_to_break": ["C140–H144"]}, "outcome": "No barrier was found along this path. DFT followed it downhill to the reacted state. It starts 0.11 eV below the reactants apart, with the gas's nearest atom 2.6 Å from one of the surface's. The path's largest rise is from the path's end to the products apart.", "values": [{"quantity": "barrier from the path's start to its end", "definition": "No saddle was found, in r²SCAN+rVV10. The other methods didn't test that.", "eV": {"r²SCAN+rVV10": 0.0}}, {"quantity": "largest rise", "definition": "Each method's own largest rise from one state to a later one, between the reactants and the products, among the states that it calculated. In r²SCAN+rVV10 it's from the path's end to the products apart.", "eV": {"r²SCAN+rVV10": 0.26, "HSE06-D3(BJ)": 0.23, "rev-vdW-DF2": 0.23, "RPBE": 0.06, "r²SCAN+rVV10 on a finer k-mesh": 0.26}, "agreement": "The slab's 3 methods with dispersion span 0.03 eV, or 12% of r²SCAN+rVV10's value.", "zero_point_term_to_add_eV": {"r²SCAN+rVV10": -0.05}}, {"quantity": "reaction energy", "definition": "The energy of the products apart less that of the reactants apart. It's negative where the step releases energy. The surface after was relaxed from this path's end, and may not be in its lowest form.", "eV": {"r²SCAN+rVV10": -1.42, "HSE06-D3(BJ)": -1.39, "rev-vdW-DF2": -1.6, "RPBE": -1.54, "r²SCAN+rVV10 on a finer k-mesh": -1.42}, "agreement": "The slab's 3 methods with dispersion agree on the sign, and span 0.21 eV, or 15% of r²SCAN+rVV10's value. RPBE, without dispersion, has the same sign as r²SCAN+rVV10.", "zero_point_term_to_add_eV": {"r²SCAN+rVV10": 0.0}}, {"quantity": "reaction energy before anything leaves", "definition": "The energy of the path's end less that of the reactants apart.", "eV": {"r²SCAN+rVV10": -1.68, "HSE06-D3(BJ)": -1.61, "rev-vdW-DF2": -1.83, "RPBE": -1.6, "r²SCAN+rVV10 on a finer k-mesh": -1.68}, "agreement": "The slab's 3 methods with dispersion agree on the sign, and span 0.22 eV, or 13% of r²SCAN+rVV10's value. RPBE, without dispersion, has the same sign as r²SCAN+rVV10.", "zero_point_term_to_add_eV": {"r²SCAN+rVV10": 0.04}}, {"quantity": "desorption energy of what leaves", "definition": "The energy of the products apart less that of the path's end. It includes the surface's relaxation afterwards, and no barrier to it was searched for.", "eV": {"r²SCAN+rVV10": 0.26, "HSE06-D3(BJ)": 0.23, "rev-vdW-DF2": 0.23, "RPBE": 0.06, "r²SCAN+rVV10 on a finer k-mesh": 0.26}, "agreement": "The slab's 3 methods with dispersion agree on the sign, and span 0.03 eV, or 12% of r²SCAN+rVV10's value. RPBE, without dispersion, has the same sign as r²SCAN+rVV10.", "zero_point_term_to_add_eV": {"r²SCAN+rVV10": -0.05}}], "notes": ["A separate search over sites and conformers found no product of this equation alone that lies more than 0.05 eV below this path's.", "HSE06-D3(BJ)'s exact exchange is on VASP's coarser grid (PRECFOCK = Fast). "], "states": {"about": "All of these are r²SCAN+rVV10's, unless a key names another method. An atom's number is its place in the cell, and a bonded neighbour is any atom within about 1.3 times the sum of the covalent radii, which at a saddle can be a mere contact. Energies count from the surface before the step, with any arriving gas far away. Stiff vibrations are the harmonic ones above 1300 cm⁻¹, of the atoms around the reacting bonds alone. An atom's moment is that within its Voronoi cell. A slab's gap and edges are those of the whole thin slab at its k-points, surface states and underside included, so they aren't the material's own. Where a molecule has no bound empty level, its LUMO is a state of its box. The dipole is the whole cell's, and is positive where its positive end is on top. Bader's charges are from VASP's smooth valence density, in basins that critic2 found, and in tests lay up to 0.23 e from those of our DFT code (about 6% of Si's, and 10% of H's). Bader's charges are left out where their basins were doubtful, and on a slab with covalent bonds between like atoms, where their signs can mislead. Hirshfeld's are on another scale, and are usually several times smaller. ", "in_order": [{"state": "the surface before the step", "is": "a minimum", "lengths_Å": {"C140–H144": 1.1}, "stiff_vibrations_per_cm": [1427, 1471, 1484, 2937, 2971, 3127], "bonded_neighbours_Å": {"C140": "H143 1.09, H144 1.10, H145 1.10, N141 1.45", "H144": "C140 1.10"}, "bader_charges_e": {"C140": 0.48, "H144": -0.04}, "hirshfeld_charges_e": {"C140": -0.07, "H144": 0.03}, "gap_eV": {"r²SCAN+rVV10": 3.81, "HSE06-D3(BJ)": 4.71}, "band_edges_from_the_vacuum_eV": {"r²SCAN+rVV10": {"highest_filled": -5.06, "lowest_empty": -1.26}, "HSE06-D3(BJ)": {"highest_filled": -5.67, "lowest_empty": -0.96}}, "dipole_e_Å": 0.61}, {"state": "the arriving gas", "is": "a molecule of HO", "stiff_vibrations_per_cm": [3693], "bonded_neighbours_Å": {"O149": "H150 0.97"}, "bader_charges_e": {"O149": -0.61}, "hirshfeld_charges_e": {"O149": -0.16}, "moments_muB": {"molecule": 1.0, "O149": 0.95}, "homo_lumo_gap_eV": {"r²SCAN+rVV10": 2.33, "HSE06-D3(BJ)": 4.09}}, {"state": "the path's start", "is": "no minimum, but the point from which DFT's free relaxation began, as the potential's search placed it", "energy_eV": -0.11, "lengths_Å": {"O149–H144": 2.59, "C140–H144": 1.11}}, {"state": "the path's end", "is": "a minimum", "energy_eV": -1.68, "lengths_Å": {"O149–H144": 0.98, "C140–H144": 2.1}, "stiff_vibrations_per_cm": [1481, 1629, 3107, 3238, 3501, 3832], "bonded_neighbours_Å": {"C140": "H143 1.08, H145 1.09, N141 1.35", "H144": "O149 0.98", "O149": "H150 0.96, H144 0.98"}, "hirshfeld_charges_e": {"C140": -0.07, "H144": 0.1, "O149": -0.3}, "moments_muB": {"cell": 1.0, "C140": 0.4, "Ta112": 0.18, "N141": 0.12}, "gap_eV": {"r²SCAN+rVV10": 1.37, "HSE06-D3(BJ)": 2.03}, "dipole_e_Å": 0.5}, {"state": "the surface after the step", "is": "a minimum", "stiff_vibrations_per_cm": [1487, 3122, 3252], "bonded_neighbours_Å": {"C140": "H143 1.08, H145 1.09, N141 1.34"}, "bader_charges_e": {"C140": 0.5}, "hirshfeld_charges_e": {"C140": -0.07}, "moments_muB": {"cell": 1.0, "C140": 0.45, "Ta112": 0.25}, "gap_eV": {"r²SCAN+rVV10": 1.44, "HSE06-D3(BJ)": 2.07}, "band_edges_from_the_vacuum_eV": {"r²SCAN+rVV10": {"highest_filled": -3.3, "lowest_empty": -1.87}, "HSE06-D3(BJ)": {"highest_filled": -3.67, "lowest_empty": -1.59}}, "dipole_e_Å": 0.57}, {"state": "the leaving gas", "is": "a molecule of H₂O", "lengths_Å": {"O149–H144": 0.96}, "stiff_vibrations_per_cm": [1636, 3780, 3884], "bonded_neighbours_Å": {"H144": "O149 0.96", "O149": "H144 0.96, H150 0.96"}, "bader_charges_e": {"H144": 0.62, "O149": -1.24}, "hirshfeld_charges_e": {"H144": 0.15, "O149": -0.31}, "homo_lumo_gap_eV": {"r²SCAN+rVV10": 7.2, "HSE06-D3(BJ)": 7.95}}]}, "structures": {"about": "Positions in Å of the reacting groups and the atoms that hold them, with the vacuum along +z. The slab is periodic in its plane, so two bonded atoms may be printed a cell apart. The minima and saddles are r²SCAN+rVV10's.", "the path's start": "C140 4.32 13.69 19.02; N141 4.16 12.50 18.21; H143 4.53 14.56 18.40; H144 3.41 13.89 19.63; H145 5.12 13.57 19.76; O149 3.32 13.96 22.22; H150 2.97 14.64 22.81", "the path's end": "C140 4.28 13.63 18.95; N141 4.16 12.49 18.23; H143 4.56 14.55 18.44; H144 2.22 14.03 18.89; H145 4.31 13.59 20.03; O149 1.25 14.09 18.78; H150 1.03 14.97 19.11"}, "run_times": ["search for the lowest product with the learned potential PET-MAD and D3(BJ), 2 runs (150 to 158 atoms): 675 to 1,082 s each on 16 vCPUs (AMD EPYC, Intel Xeon).", "first guesses at the step's saddles with the learned potential PET-MAD and D3(BJ) (158 atoms): 570 s on 16 vCPUs (Intel Xeon).", "relaxations with a learned potential, and not DFT (148 atoms): 40 s on one shared H100.", "checks of the proposed structures with the learned potential PET-MAD and D3(BJ) (158 atoms): 87 s on 8 vCPUs (AMD EPYC).", "r²SCAN+rVV10 relaxation in VASP, with the learned potential PET-MAD choosing the steps, 11 runs (112 to 148 atoms): 649 to 5,700 s each on 32 vCPUs (AMD EPYC, Intel Xeon).", "r²SCAN+rVV10 single point in VASP, after a rough start in RPBE, 18 runs (112 to 150 atoms): 365 to 3,255 s each on 32 vCPUs (AMD EPYC, Intel Xeon).", "r²SCAN+rVV10 relaxation of a molecule in VASP, with the learned potential PET-MAD choosing the steps, 4 runs (2 to 46 atoms): 63 to 4,478 s each on 8 vCPUs (AMD EPYC).", "r²SCAN+rVV10 single point of a molecule in VASP, after a rough start in RPBE, 7 runs (2 to 46 atoms): 36 to 8,019 s each on 8 vCPUs (AMD EPYC).", "r²SCAN+rVV10 search for saddles and their ends in VASP, with the learned potential PET-MAD choosing the steps, 2 runs (150 atoms): 8,814 to 29,241 s each on 32 vCPUs (AMD EPYC, Intel Xeon).", "rev-vdW-DF2 single point in VASP, after a rough start in RPBE, 5 runs (147 to 150 atoms): 742 to 1,179 s each on 16 vCPUs (AMD EPYC, Intel Xeon).", "RPBE single point in VASP, after a rough start in RPBE, 5 runs (147 to 150 atoms): 512 to 629 s each on 16 vCPUs (AMD EPYC, Intel Xeon).", "HSE06-D3(BJ) single point in VASP, after a rough start in RPBE, 5 runs (147 to 150 atoms): 1,380 to 5,338 s each on 32 vCPUs (AMD EPYC, Intel Xeon).", "rev-vdW-DF2 single point of a molecule in VASP, after a rough start in RPBE, 3 runs (2 to 3 atoms): 33 to 171 s each on 8 vCPUs (AMD EPYC, Intel Xeon).", "RPBE single point of a molecule in VASP, after a rough start in RPBE, 3 runs (2 to 3 atoms): 18 to 95 s each on 8 vCPUs (AMD EPYC).", "HSE06-D3(BJ) single point of a molecule in VASP, after a rough start in RPBE, 3 runs (2 to 3 atoms): 27 to 84 s each on 8 vCPUs (AMD EPYC, Intel Xeon).", "r²SCAN+rVV10 force constants by finite differences in VASP, 5 runs (147 to 150 atoms): 2,853 to 9,230 s each on 32 vCPUs (AMD EPYC, Intel Xeon).", "r²SCAN+rVV10 force constants by finite differences in VASP, 3 runs (2 to 3 atoms): 369 to 963 s each on 8 vCPUs (AMD EPYC, Intel Xeon).", "search for the step's paths with the learned potential PET-MAD and D3(BJ) (150 atoms): 6,629 s on 16 vCPUs (AMD EPYC)."]}